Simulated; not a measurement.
{"formula": "Ca3Mg2Zn", "space_group": "Cmcm", "property": "electric field gradients and quadrupole couplings", "method": {"name": "r²SCAN", "program": "dft", "known_error": "In our tests on 74 crystals, none a known magnet or with a U, 83 quadrupole couplings lay typically 10% from the measured ones, but small ones can be far off, and in four salts with nearly degenerate d orbitals Fe's Mössbauer splittings were mostly 1.6 to 3 times too large."}, "notes": ["The gradients are for atoms at rest. Vzz is the tensor's principal value of largest size. A coupling is the size of eQVzz/h, for the isotope's tabulated quadrupole moment Q (Stone, IAEA, INDC(NDS)-0833, 2021). A site's number counts its element's sites in the structure's order.", "The gradients are those of the magnetic state, whose order, uneven filling of the orbitals or slight distortion can give a site a gradient or an asymmetry that the structure's symmetry forbids. Where it makes a site's atoms differ, the largest is given. An NQR line leaves out the hyperfine field of that order, which would split it."], "caution": "Some of these results are doubtful; see the notes after them.", "values": {"sites": {"Ca1": {"Vzz_1e21_V_per_m2": null}, "Ca2": {"Vzz_1e21_V_per_m2": -0.82, "asymmetry": 0.41, "isotope": "43Ca", "quadrupole_coupling_size_MHz": 0.814, "highest_NQR_line_MHz": 0.171}, "Mg": {"Vzz_1e21_V_per_m2": -0.56, "asymmetry": 0.47, "isotope": "25Mg", "quadrupole_coupling_size_MHz": 2.71, "highest_NQR_line_MHz": 0.783}, "Zn": {"Vzz_1e21_V_per_m2": 1.86, "asymmetry": 0.18, "Vzz_axis": "along b (towards a neighbouring Ca)", "isotope": "67Zn", "quadrupole_coupling_size_MHz": 5.49, "highest_NQR_line_MHz": 1.64}}}, "structure": {"cell": {"a": 9.632, "b": 11.583, "c": 6.36}, "sites": [["Ca", "4c", 0, 0.0775, 0.25], ["Ca", "8g", 0.1773, 0.7678, 0.25], ["Mg", "8e", 0.3377, 0, 0], ["Zn", "4c", 0, 0.3398, 0.25]], "relaxed_in": "r²SCAN", "starting_structure": "a calculated one from the Alexandria database"}, "ground_state": {"method": "r²SCAN", "program": "dft", "energy_above_hull_meV_per_atom": 95, "magnetic_order": "ferromagnetic", "kind_of_order_is_decided_in_this_method": false}, "notes_on_the_results": {"notes": ["In 10²¹ V/m², Vzz comes out as +0.62 (asymmetry 0.03) at Ca1. That isn't given as a value, since it changes much with the k-points.", "At Zn, a coarser mesh of k-points changes the gradient by 5%.", "At Ca2 and Mg, a coarser mesh of k-points may change the gradient by up to a quarter, or by 0.04 × 10²¹ V/m² where it is small.", "The remaining notes are on the crystal's structure and ground state.", "Another structure of this formula, one from Alexandria in space group P4/mmm, lies 69 meV per atom below the crystal.", "The magnetic order is undecided, since the lowest states are too close to rank with confidence. DFT often gives a metal weak moments that the real one lacks, so this one's may not be real."]}, "run_times": {"this_property": ["r²SCAN single point with electric field gradients, 2 runs (12 atoms, spin-polarised): 35 s (250 k-points) and 2.5 min (588 k-points) on 16 vCPUs."]}}